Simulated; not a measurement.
{"material": "amorphous In₇₄Al₁₃Hf₁₃ oxide", "nominal_atomic_percent": {"Al": 5.07, "Hf": 5.07, "In": 28.85, "O": 61.01}, "how_its_cells_were_made": "The learned potential PET-MAD-S 1.6 cooled 6 melts of about 100 atoms (starting temperature 3200 to 3800 K) at 71 to 250 K/ps, with its pressure corrected to DFT's, to 45% of their starting temperature, and then to 300 K in a few ps. VASP, in r²SCAN+rVV10 without spin, then relaxed each glass's atoms and volume at 0 K. Springs kept the hot anions from pairing. So fast a quench leaves more disorder than a real glass has, and the composition may really crystallise or unmix.", "cells": 6, "density": {"method": "The volume that VASP's r²SCAN+rVV10 gave after the learned potential's quench.", "known_error": "It was 4% from the measured density (root mean square) in 45 oxide glasses and dense films.", "g_per_cm3": 6.83}, "thermal_conductivity": {"method": "Calculated by the harmonic theory of Allen and Feldman, in r²SCAN+rVV10 without spin, by our plane-wave PAW DFT code. That relaxed each cell's atoms again at its volume, to 0.003 eV/Å, and found its force constants by perturbation theory, at 500 eV and Γ. They were interpolated to 4×4×4 wavevectors, with the long-ranged forces of the Born charges. A mode's diffusivity sums its couplings to the others by the heat flux, and we gave that sum's delta function a Gaussian's standard deviation of 1.1 meV, which is four spacings of the lower half of the modes. The modes have Bose–Einstein statistics, and the structure is frozen at every temperature. Anharmonicity, the long free paths of sound waves, any electrons' heat and a film's interfaces are left out.", "known_error": "It usually reads low, and it failed its check on films. For about 55 bulk oxide glasses at room temperature, it gave a median 0.8 of the measured value, and 0.65 to 1.1 for eight in ten. About a quarter of those were measured as diffusivities, which we multiplied by our own heat capacities. For 19 oxide and nitride films the median was 0.8 too, but that range was 0.5 to 1.6, and it predicted the changes between one laboratory's films no better than assuming none. In–Zn and In–Ga–Zn oxides read 0.45 to 0.75, and no oxide of Hf or Zr could be checked. Other temperatures are nearly unchecked, and the cold values can be much lower still, as Si₃N₄'s was at 100 K.", "numerical_tests": "In tests on three to fourteen oxide cells each, other k-points, a higher cutoff or HSE06 moved the value at 300 K by under 2%. Twice the atoms moved Al₂O₃'s by 2%, and SiO₂'s by −1 ± 8%. VASP's force constants, with our own sum, agreed within 3% in two cells.", "at_300_k_w_per_m_k": 0.782, "its_standard_error_over_the_cells": 0.009, "by_cell_at_300_k_w_per_m_k": {"1": 0.767, "2": 0.817, "3": 0.768, "4": 0.764, "5": 0.806, "6": 0.77}, "thermal_diffusivity_at_300_k_mm2_per_s": 0.317, "by_temperature_w_per_m_k": {"100 K": 0.422, "150 K": 0.562, "200 K": 0.663, "250 K": 0.733, "300 K": 0.782, "400 K": 0.842, "500 K": 0.874, "600 K": 0.893}}, "minimum_thermal_conductivity": {"method": "Cahill and Pohl's formula, for comparison, with the speeds of sound from Voigt's averages of VASP's r²SCAN+rVV10 elastic constants. For those a learned potential proposed how the ions follow a strain.", "known_error": "For about 75 oxides and nitrides, the value at 300 K was a median 1.0 times the measured one, and 0.7 to 1.6 for eight in ten. Such cells' Young's moduli average about a fifth under the measured ones, so the speeds are probably a tenth low.", "longitudinal_and_transverse_speeds_km_per_s": [5.06, 2.56], "at_300_k_w_per_m_k": 0.92, "at_high_temperature_w_per_m_k": 1.0}, "thermodynamics": {"method": "Our harmonic sums over the same r²SCAN+rVV10 modes of our DFT code, at constant volume.", "known_error": "They weren't checked against measurements. They leave out anharmonicity, expansion, the glass transition and the configurational entropy.", "heat_capacity_j_per_g_k": {"100 K": 0.158, "150 K": 0.232, "200 K": 0.289, "250 K": 0.331, "300 K": 0.362, "400 K": 0.4, "500 K": 0.421, "600 K": 0.434}, "vibrational_entropy_at_300_k_j_per_k_and_mole_of_atoms": 21.2, "zero_point_energy_mev_per_atom": 64.6}, "vibrations": {"method": "Our sums over the same harmonic r²SCAN+rVV10 modes and Allen–Feldman diffusivities of our DFT code, with the cells pooled. A participation ratio is 1 where all atoms share a mode's energy equally.", "known_error": "They weren't checked against measurements. In four cells of various glasses, VASP's wavenumbers agreed within about 5 cm⁻¹ (root mean square). So small a cell describes the lowest band poorly, and overstates a localised mode's participation ratio.", "columns": ["per cent of the modes", "their mean diffusivity in mm²/s", "per cent of the conductivity at 300 K", "their mean participation ratio at Γ", "per cent of the infrared intensity at Γ, by the Born charges of every cell"], "by_wavenumber_per_cm": {"0 to 50": [1.8, 0.799, 5.9, 0.16, 0.2], "50 to 100": [8.9, 0.466, 16.8, 0.26, 1.0], "100 to 150": [11.5, 0.408, 18.7, 0.29, 1.9], "150 to 200": [9.5, 0.356, 13.0, 0.35, 4.1], "200 to 250": [8.2, 0.262, 8.0, 0.36, 5.5], "250 to 300": [6.7, 0.214, 5.1, 0.33, 8.5], "300 to 350": [6.5, 0.235, 5.1, 0.29, 10.5], "350 to 400": [7.1, 0.262, 5.8, 0.3, 13.5], "400 to 450": [6.6, 0.27, 5.2, 0.29, 12.5], "450 to 500": [6.9, 0.288, 5.3, 0.29, 12.4], "500 to 550": [6.5, 0.26, 4.2, 0.27, 9.3], "550 to 600": [5.8, 0.238, 3.1, 0.26, 6.1], "600 to 650": [5.0, 0.2, 2.0, 0.2, 4.2], "650 to 700": [4.0, 0.146, 1.1, 0.13, 3.3], "700 to 750": [2.5, 0.099, 0.4, 0.09, 2.7], "750 to 800": [1.6, 0.066, 0.1, 0.05, 2.3], "800 to 850": [0.9, 0.059, 0.1, 0.05, 1.5], "850 to 900": [0.1, 0.018, 0.0, 0.02, 0.2], "900 to 950": [0.1, 0.019, 0.0, 0.02, 0.2]}}, "dielectric_response": {"method": "Perturbation theory in r²SCAN+rVV10 by our DFT code, on a shifted 2×2×2 mesh, with the ions' part from the harmonic modes at Γ. One soft mode can dominate that part in a cell, so these are medians over every cell.", "known_error": "These weren't themselves checked against measurements. In 356 oxide cells both constants were a median 2% above those of a method in VASP, whose static constant erred by about 25% against measured oxides. That one was 1.6 to 1.8 times too high for five of nine films with much La or Zr, and only 0.4 to 0.6 of the four highest measured constants, those of Nb₂O₅, SrTa₂O₆, LaLuO₃ and a bismuth borate.", "electronic_dielectric_constant": 4.16, "static_dielectric_constant": 15.7, "mean_born_charges_e": {"Al": 2.87, "Hf": 4.77, "In": 3.26, "O": -2.17}}, "notes_on_the_results": {"remarks": ["2 of the 6 melts showed Bragg peaks at first, and ended amorphous only when cooled again, faster."]}, "run_times": ["r²SCAN+rVV10 relaxation, perturbation theory with a field and Allen–Feldman sums in our DFT code, 6 runs (100 atoms): 645 to 703 s each on 16 vCPUs (AMD EPYC)."]}